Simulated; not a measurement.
{"formula": "CaYTe2", "space_group": "R-3m", "property": "electric field gradients and quadrupole couplings", "method": {"name": "r²SCAN+rVV10", "program": "dft", "known_error": "In our tests on 74 crystals, 83 quadrupole couplings of various elements lay typically 10% from the measured ones, and within 25% four times in five, though small ones can be far off."}, "notes": ["The gradients are for atoms at rest. Vzz is the tensor's principal value of largest size. A coupling is the size of eQVzz/h, for the isotope's tabulated quadrupole moment Q (Stone, IAEA, INDC(NDS)-0833, 2021).", "Spin–orbit coupling is left out, which can move the gradients at and beside Te. In our tests it moved some heavy elements' by next to nothing, and Bi's in Bi₂Se₃ by over half."], "caution": "Some of these results are doubtful; see the notes after them.", "values": {"sites": {"Ca": {"Vzz_1e21_V_per_m2": -0.01}, "Y": {"Vzz_1e21_V_per_m2": -0.56, "asymmetry": 0.0}, "Te": {"Vzz_1e21_V_per_m2": 0.41, "asymmetry": 0.0}}}, "structure": {"cell": {"a": 4.369, "c": 21.826}, "sites": [["Ca", "3a", 0, 0, 0], ["Y", "3b", 0, 0, 0.5], ["Te", "6c", 0, 0, 0.2488]], "relaxed_in": "r²SCAN+rVV10", "starting_structure": "a calculated one from the Alexandria database"}, "ground_state": {"method": "r²SCAN+rVV10", "program": "dft", "energy_above_hull_meV_per_atom": 29, "magnetic_order": "none"}, "notes_on_the_results": {"notes": ["At Y and Te, a coarser mesh of k-points may change the gradient by up to a quarter, or by 0.04 × 10²¹ V/m² where it is small.", "At Ca the asymmetry comes out as 0.00, with Vzz along c, and 43Ca's coupling and highest NQR line as 0.0069 and 0.0015 MHz. Only Vzz is given as a value, and it shows only that the gradient is near zero, since in a metal so small a one may be mostly the k-mesh's noise."]}, "run_times": {"this_property": ["r²SCAN+rVV10 single point with electric field gradients, 2 runs (4 atoms): 8 s (4,000 k-points) and 19 s (8,788 k-points) on 16 vCPUs (AMD EPYC)."]}}